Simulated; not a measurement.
{"material": "amorphous SiO₂/largely crystalline HfO₂ with an oxide layer of 50% Li and 50% U", "family": "dipole layers between amorphous silica and largely crystalline hafnia", "design": {"dopant": "Li", "codopant": "U", "share": 50}, "added_cations_1e14_per_cm2": {"Li": 3.63, "U": 3.63}, "method": "Learned potentials made this structure. NEP89 quenched the two films, and PET-MAD relaxed them, and then, with every mass set to 25 u, melted the middle of the stack at 5000 K, held it at 3200 K for 4.5 ps, cooled it to 1400 K in 9 ps and then to 100 K, and relaxed it. r²SCAN at 500 eV (PAW, Γ point, dipole correction) then relaxed it for up to 12 steps, towards 0.12 eV/Å. Atoms tagged 0 stayed where the potentials put them, and those tagged 2 moved as one body. The undoped stacks' and crystalline oxides' values were calculated beforehand in the DFT code, with the same PAW files. A threshold shift is the vacuum step of a blank, which is the same stack with a layer of HfO₂, less this stack's.", "check_against_measurements": "This method missed its check: for six elements, differences between mean shifts were 0.32 V off, where 0.25 was allowed and predicting no change gives 0.44. That supports a large change's direction, and not its size. The other quantities are unchecked. No measured shift was compared for Li. No measured shift was compared for U.", "limits": "There is no silicon channel, gate metal or fixed charge, and the layer was put at the interface by hand. The potentials have no explicit long-range electrostatics. PET-MAD's energies favour large dipoles more than r²SCAN's do, so it probably exaggerates differences between layers. The slab's free faces can set its gap. The melt's height is fixed by an assumed volume for each oxide, which the added thickness mostly repeats.", "note": "This is one small glass. Its step scatters from glass to glass by 0.6 to 1.2 V, depending on the layer, so only the mean of many is a prediction. A state's shares are as the DFT code divides it among the atoms, and another division would give other shares.", "zero_of_the_shifts": "The blank only adds HfO₂ to HfO₂, which should shift nothing, yet its vacuum step lies 0.26 ± 0.05 V from that of the stack with no layer, for an unknown cause. So the zero of these shifts is unsure by about that much, and those from the blank were mostly more negative than the measured ones.", "threshold_shift_of_all_cells_V": {"mean": -0.603, "standard_error": 0.077, "cells": 122, "mean_from_the_stack_with_no_layer": -0.338}, "r2SCAN": {"vacuum_step_hafnia_less_silica_eV": -0.528, "slab_gap_eV": 0.937, "highest_filled_state_shares": {"O": 0.95, "Si": 0.0, "Hf": 0.05, "Li": 0.0, "U": 0.0}, "lowest_empty_state_shares": {"O": 0.09, "Si": 0.0, "Hf": 0.0, "Li": 0.0, "U": 0.9}, "threshold_shift_V": -0.739, "largest_force_left_eV_per_angstrom": 0.075, "dopants": {"Li": {"effective_coordination_number": 3.25, "oxygen_bond_angstrom": 1.967, "share_of_its_oxygens_on_Si": 0.08, "share_of_its_oxygens_on_Hf": 0.92}, "U": {"effective_coordination_number": 4.83, "oxygen_bond_angstrom": 2.029, "share_of_its_oxygens_on_Si": 0.45, "share_of_its_oxygens_on_Hf": 0.45}}, "Si_O_Si_bridges": 41, "oxygens_on_one_Si": 14, "O_O_bonds": 0}, "structure_from_the_learned_potentials": {"cell_angstrom": [10.5, 10.5, 29.0], "elements": "O O Si O O O O O O Si Si O Si Si Si O O O Si O O O Si O O O Si Si O O Si O O O Si O Si O O Si O O O O O Si O Si O Si Si O O Si Si Si O O O O O Si O O O O Si Si O O O O Hf O O Hf Hf O O Hf O O O Hf O O O O O O O O O Hf O O O Hf Hf O O Hf O Hf O O Hf O Hf O Hf O O O Hf O Hf Hf O O O O O Hf Hf O Hf Hf Hf Hf O O O O O O Hf O O O O Hf O O O O O O Li O O O U O Li U O O Li U O O U O O Li", "tags": "0111101110000010111110111110000101101110001000100110001101101110110101012112212111112221121122221122211112222121211112222211211211111122112222221111111111111111111111", "positions_angstrom": [[4.499, 5.243, 8.037], [1.99, 2.208, 9.487], [5.913, 2.517, 10.634], [5.13, 3.439, 15.644], [0.77, 1.857, 13.87], [5.368, 9.921, 7.866], [6.462, 5.827, 15.439], [9.257, 2.253, 12.115], [10.272, 5.966, 10.462], [0.792, 3.009, 8.687], [7.914, 2.068, 6.413], [8.447, 5.785, 8.546], [2.76, 0.124, 5.672], [0.438, 2.083, 5.902], [9.029, 6.77, 9.792], [2.792, 8.955, 5.259], [1.604, 4.127, 12.748], [9.531, 8.366, 9.552], [9.901, 8.596, 13.403], [7.782, 7.016, 10.787], [0.837, 10.352, 10.095], [0.823, 3.657, 5.518], [6.347, 6.647, 11.419], [5.829, 1.093, 9.852], [8.882, 0.528, 10.136], [7.482, 2.878, 10.478], [4.015, 1.25, 12.539], [3.788, 9.513, 8.06], [1.086, 4.467, 7.968], [6.609, 2.054, 5.408], [2.963, 7.455, 6.09], [5.324, 6.308, 10.217], [4.731, 3.863, 5.782], [7.393, 3.018, 14.448], [4.372, 5.132, 9.655], [4.02, 1.155, 5.254], [3.393, 6.568, 14.664], [9.742, 9.457, 12.021], [5.718, 7.96, 12.16], [8.201, 5.135, 7.089], [9.337, 1.757, 5.66], [6.716, 5.608, 6.52], [5.325, 2.171, 12.123], [8.079, 3.522, 7.117], [2.84, 0.066, 7.292], [6.01, 0.874, 8.282], [5.016, 3.681, 10.03], [5.057, 2.26, 5.94], [9.622, 5.495, 6.319], [8.914, 2.114, 10.51], [4.899, 8.765, 13.287], [3.342, 8.028, 7.567], [1.396, 0.926, 5.212], [5.08, 5.308, 6.507], [2.237, 0.667, 10.063], [1.964, 2.975, 13.865], [7.493, 1.018, 7.603], [2.802, 1.118, 11.511], [0.291, 9.497, 14.459], [1.676, 6.366, 6.107], [2.907, 5.257, 10.355], [7.352, 9.294, 15.033], [9.963, 2.977, 9.622], [4.261, 6.503, 5.709], [3.342, 10.05, 9.55], [1.479, 8.907, 17.54], [0.707, 5.04, 6.456], [9.874, 9.727, 10.427], [0.707, 1.94, 7.484], [2.111, 3.549, 15.414], [5.08, 1.998, 7.553], [6.545, 5.378, 12.387], [9.242, 4.685, 22.249], [7.347, 6.025, 18.226], [4.957, 1.036, 16.428], [3.991, 2.098, 23.354], [7.491, 2.099, 23.356], [9.521, 9.362, 16.972], [5.74, 6.048, 23.729], [7.636, 4.216, 19.364], [2.232, 10.082, 20.169], [1.619, 6.052, 17.576], [3.589, 7.939, 13.794], [0.527, 9.211, 19.364], [0.487, 8.822, 21.973], [9.243, 3.243, 23.778], [3.99, 8.821, 21.97], [5.454, 1.936, 19.666], [3.374, 2.142, 13.756], [3.994, 6.099, 21.771], [9.579, 6.575, 16.146], [4.717, 6.631, 18.571], [7.485, 8.82, 21.971], [9.235, 9.934, 22.256], [7.488, 6.101, 21.771], [9.236, 0.799, 23.728], [2.243, 4.523, 20.102], [0.66, 5.793, 19.485], [5.738, 9.938, 22.259], [7.495, 3.571, 21.962], [2.24, 3.241, 23.772], [7.415, 0.722, 19.624], [9.357, 4.933, 20.135], [3.103, 7.599, 17.994], [8.557, 2.413, 19.505], [0.491, 6.102, 21.769], [5.743, 4.687, 22.247], [5.739, 0.802, 23.735], [0.487, 7.344, 23.359], [9.175, 10.067, 20.097], [3.989, 7.345, 23.359], [7.601, 0.418, 14.937], [9.235, 8.489, 23.783], [5.741, 4.587, 20.109], [5.584, 5.399, 17.178], [9.88, 7.471, 19.0], [8.53, 7.485, 17.468], [0.489, 2.098, 23.353], [2.238, 6.046, 23.725], [3.993, 3.57, 21.961], [2.239, 0.799, 23.726], [0.487, 0.85, 21.77], [1.877, 7.471, 19.67], [6.69, 1.959, 16.254], [7.485, 7.345, 23.36], [4.028, 4.118, 17.765], [5.926, 4.588, 14.091], [2.238, 9.933, 22.254], [4.054, 0.267, 19.51], [4.031, 3.459, 19.621], [4.077, 9.366, 18.118], [5.835, 9.947, 20.154], [7.277, 0.724, 17.691], [3.94, 6.713, 16.189], [3.996, 0.85, 21.772], [2.238, 8.488, 23.782], [3.55, 2.422, 16.569], [10.497, 7.134, 13.019], [7.486, 0.851, 21.772], [0.491, 3.571, 21.959], [5.736, 8.492, 23.788], [2.242, 4.685, 22.247], [9.239, 6.048, 23.727], [5.741, 3.245, 23.774], [9.535, 1.875, 16.033], [3.142, 1.896, 18.574], [7.176, 8.654, 16.537], [1.924, 7.672, 11.218], [5.522, 9.7, 16.958], [6.906, 3.614, 17.547], [9.989, 4.184, 14.629], [10.357, 4.279, 17.731], [1.462, 6.048, 11.807], [1.79, 6.26, 14.721], [10.386, 1.592, 20.109], [0.511, 10.417, 16.397], [5.83, 8.999, 14.566], [8.416, 8.506, 14.097], [9.69, 2.41, 17.88], [9.256, 2.205, 14.127], [4.085, 5.374, 13.828], [4.482, 10.26, 12.853], [0.548, 5.145, 16.058], [2.128, 0.916, 16.104], [0.365, 0.648, 18.344], [5.133, 6.732, 20.296]]}, "structure_after_r2SCAN": {"cell_angstrom": [10.5, 10.5, 29.0], "elements": "O O Si O O O O O O Si Si O Si Si Si O O O Si O O O Si O O O Si Si O O Si O O O Si O Si O O Si O O O O O Si O Si O Si Si O O Si Si Si O O O O O Si O O O O Si Si O O O O Hf O O Hf Hf O O Hf O O O Hf O O O O O O O O O Hf O O O Hf Hf O O Hf O Hf O O Hf O Hf O Hf O O O Hf O Hf Hf O O O O O Hf Hf O Hf Hf Hf Hf O O O O O O Hf O O O O Hf O O O O O O Li O O O U O Li U O O Li U O O U O O Li", "tags": "0111101110000010111110111110000101101110001000100110001101101110110101012112212111112221121122221122211112222121211112222211211211111122112222221111111111111111111111", "positions_angstrom": [[4.499, 5.243, 8.037], [1.994, 2.214, 9.508], [6.003, 2.492, 10.649], [5.409, 3.235, 15.582], [1.006, 1.725, 13.84], [5.368, 9.921, 7.866], [6.737, 5.625, 15.392], [9.491, 2.19, 12.095], [10.41, 5.95, 10.402], [0.792, 3.009, 8.687], [7.914, 2.068, 6.413], [8.447, 5.785, 8.546], [2.76, 0.124, 5.672], [0.438, 2.083, 5.902], [9.128, 6.74, 9.764], [2.792, 8.955, 5.259], [1.838, 4.008, 12.744], [9.623, 8.34, 9.515], [10.066, 8.479, 13.363], [7.933, 6.968, 10.816], [0.907, 10.349, 10.14], [0.823, 3.657, 5.518], [6.5, 6.556, 11.423], [5.87, 1.085, 9.853], [8.943, 0.476, 10.158], [7.574, 2.817, 10.555], [4.176, 1.151, 12.531], [3.788, 9.513, 8.06], [1.086, 4.467, 7.968], [6.609, 2.054, 5.408], [2.963, 7.455, 6.09], [5.453, 6.261, 10.22], [4.731, 3.863, 5.782], [7.679, 2.843, 14.409], [4.482, 5.107, 9.653], [4.02, 1.155, 5.254], [3.648, 6.428, 14.646], [9.852, 9.343, 11.996], [5.902, 7.864, 12.188], [8.201, 5.135, 7.089], [9.337, 1.757, 5.66], [6.716, 5.608, 6.52], [5.461, 2.118, 12.142], [8.079, 3.522, 7.117], [2.84, 0.066, 7.292], [6.01, 0.874, 8.282], [5.113, 3.655, 10.032], [5.057, 2.26, 5.94], [9.622, 5.495, 6.319], [9.001, 2.06, 10.536], [5.096, 8.683, 13.31], [3.342, 8.028, 7.567], [1.396, 0.926, 5.212], [5.08, 5.308, 6.507], [2.294, 0.682, 10.082], [2.186, 2.869, 13.858], [7.493, 1.018, 7.603], [2.955, 1.112, 11.501], [0.463, 9.371, 14.397], [1.676, 6.366, 6.107], [3.012, 5.228, 10.358], [7.594, 9.125, 15.017], [9.964, 2.967, 9.602], [4.261, 6.503, 5.709], [3.368, 10.048, 9.549], [1.811, 8.701, 17.468], [0.707, 5.04, 6.456], [9.954, 9.684, 10.417], [0.707, 1.94, 7.484], [2.35, 3.414, 15.416], [5.08, 1.998, 7.553], [6.708, 5.248, 12.334], [9.614, 4.42, 22.203], [7.705, 5.801, 18.184], [5.242, 0.854, 16.426], [4.362, 1.833, 23.308], [7.862, 1.834, 23.31], [9.839, 9.173, 17.008], [6.112, 5.782, 23.683], [7.995, 3.998, 19.335], [2.594, 9.833, 20.115], [1.935, 5.837, 17.53], [3.811, 7.836, 13.83], [0.887, 8.977, 19.327], [0.858, 8.557, 21.927], [9.615, 2.978, 23.732], [4.362, 8.556, 21.924], [5.819, 1.7, 19.643], [3.577, 2.008, 13.786], [4.366, 5.834, 21.724], [9.862, 6.422, 16.104], [5.072, 6.429, 18.524], [7.857, 8.555, 21.925], [9.607, 9.669, 22.21], [7.86, 5.836, 21.724], [9.608, 0.534, 23.682], [2.592, 4.292, 20.046], [1.016, 5.566, 19.482], [6.11, 9.672, 22.213], [7.867, 3.306, 21.916], [2.611, 2.976, 23.726], [7.754, 0.489, 19.588], [9.73, 4.686, 20.083], [3.457, 7.403, 17.955], [8.893, 2.184, 19.438], [0.863, 5.837, 21.723], [6.115, 4.422, 22.201], [6.111, 0.537, 23.689], [0.859, 7.079, 23.313], [9.547, 9.851, 20.036], [4.361, 7.08, 23.313], [7.896, 0.243, 14.913], [9.606, 8.224, 23.737], [6.094, 4.361, 20.05], [5.921, 5.179, 17.16], [10.23, 7.244, 18.958], [8.837, 7.303, 17.473], [0.861, 1.833, 23.306], [2.61, 5.78, 23.679], [4.365, 3.304, 21.914], [2.611, 0.534, 23.68], [0.858, 0.585, 21.723], [2.226, 7.25, 19.621], [6.982, 1.763, 16.257], [7.857, 7.08, 23.314], [4.374, 3.897, 17.735], [6.158, 4.412, 14.052], [2.61, 9.668, 22.208], [4.415, 0.04, 19.487], [4.384, 3.228, 19.594], [4.414, 9.158, 18.076], [6.2, 9.69, 20.098], [7.55, 0.488, 17.65], [4.21, 6.536, 16.158], [4.368, 0.585, 21.725], [2.61, 8.223, 23.735], [3.836, 2.222, 16.546], [10.666, 7.009, 12.977], [7.858, 0.586, 21.726], [0.863, 3.306, 21.912], [6.108, 8.227, 23.742], [2.614, 4.42, 22.201], [9.611, 5.782, 23.681], [6.113, 2.98, 23.728], [9.801, 1.67, 16.027], [3.493, 1.677, 18.554], [7.477, 8.448, 16.5], [2.139, 7.58, 11.298], [5.824, 9.524, 16.924], [7.225, 3.409, 17.51], [10.21, 3.985, 14.623], [10.641, 4.098, 17.654], [1.58, 5.952, 11.782], [2.031, 6.134, 14.665], [10.667, 1.297, 20.095], [0.803, 10.231, 16.377], [6.043, 8.94, 14.578], [8.594, 8.312, 14.044], [10.049, 2.216, 17.873], [9.511, 2.045, 14.115], [4.333, 5.232, 13.814], [4.646, 10.156, 12.819], [0.835, 5.004, 16.033], [2.416, 0.732, 16.05], [0.718, 0.467, 18.291], [5.506, 6.457, 20.257]]}, "run_times": ["melt and quench of 2 cells with the learned potential PET-MAD, 64 runs (166 atoms): 2,204 to 5,526 s each on 4 vCPUs (AMD EPYC, Intel Xeon).", "r²SCAN relaxation, 127 runs (166 atoms): 460 to 5,782 s each on 16 vCPUs (AMD EPYC, Intel Xeon).", "HSE06 single point, 4 runs (166 atoms): 668 to 1,312 s each on 16 vCPUs (AMD EPYC, Intel Xeon)."]}